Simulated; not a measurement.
{"formula": "Sr6ZrO8", "space_group": "Fm-3m", "property": "point defect", "of": {"defect": "Cl on O's site", "site": ["O", "24e", 0.211, 0, 0]}, "method": {"name": "r²SCAN supercell at one k-point, searched from several starting structures in PBEsol, relaxed in VASP, given its energies by single points in our DFT code, corrected for its size, and set against HSE06's band edges", "program": "VASP 6.6.1 for the supercells' structures, with our DFT code for their energies, our DFT code for the band edges and the permittivity, and pydefect 0.10.1 for the correction", "known_error": "Twenty donors' levels were 0.15 eV from measured ones on average, but the seven deeper than 0.1 eV were 0.4 off and the worst 1.4; formation energies were 0.5 eV off for Schottky and Frenkel pairs, nearly all in halides, and a like calculation of neutral oxygen vacancies was 0.8 eV off. All those tests but the oxygen vacancies' had VASP's energies for the supercells, and not our DFT code's. The cells weren't relaxed again in our DFT code, which would usually change the energies only slightly. A capture's relaxation and emission peak are more sensitive to that."}, "notes": ["The remaining notes are on the crystal's structure and ground state.", "The gap in r²SCAN is typically 20 to 30% too narrow, by our tests."], "caution": "Some of these results are doubtful; see the notes after them.", "values": {"host_band_gap_eV": 5.3, "stable_charges": [1, 0], "further_charges_may_be_stable": true, "transition_levels": [{"charges": "+1/0", "above_valence_band_eV": 4.81, "below_conduction_band_eV": 0.49, "kind": "electron localised at the defect"}], "formation_energy_with_fermi_level_at_valence_band_top_eV": {"+1": -3.31, "0": 1.5}, "formation_energy_with_fermi_level_in_mid_gap_eV": -0.66, "growth_for_these_energies": {"favours_the_defect": "most", "chemical_potentials_from_elements_at_0_K_eV": {"Cl": -4.38, "O": -5.95}, "in_equilibrium_with": ["the phases into which the crystal would decompose, in its place", "elemental Sr", "solid SrO from the Materials Project", "solid Sr₄OCl₆ from the Materials Project"]}, "unpaired_electrons": {"+1": 0, "0": 1}, "capture_of_a_carrier": {"charge_before": 0, "captures": "hole", "zero_phonon_line_eV": 4.81, "relaxation_energy_eV": 1.19, "mean_phonon_energy_meV": 57, "huang_rhys_factor": 20.8, "classical_barrier_to_nonradiative_capture_eV": 2.75, "emission_peak_if_radiative_eV": 3.62, "emission_width_at_300_K_eV": 0.69}}, "structure": {"cell": {"a": 10.145}, "sites": [["Sr", "24d", 0, 0.25, 0.25], ["Zr", "4a", 0, 0, 0], ["O", "8c", 0.25, 0.25, 0.25], ["O", "24e", 0.211, 0, 0]], "relaxed_in": "r²SCAN", "starting_structure": "a calculated one from the Alexandria database"}, "ground_state": {"method": "r²SCAN", "program": "our DFT code", "energy_above_hull_meV_per_atom": 19, "magnetic_order": "none"}, "notes_on_the_results": {"notes": ["Charges from +1 to −1 were calculated, in a supercell of 60 atoms whose images lie 10.1 Å apart. There, at one mean-value k-point, away from Γ, VASP relaxed eleven defect structures with PBEsol, and then, with r²SCAN, the best at each charge that the defect held. A relaxation stops, often at its first step in the second functional, once it is predicted to gain under 4 meV more in the first or 8 meV in the second, and that gain is counted. One that runs out of steps may have up to 50 meV left. The size correction (after Kumagai and Oba) uses a static permittivity of 13.7. Of two sites it is on the one that is lowest at a charge of +1, by 1.26 eV in PBEsol. Its other charges were started only there, and on another site its levels may differ.", "Aligned by the mean electrostatic potential, HSE06's valence-band top lies 0.74 eV below r²SCAN's, and its conduction-band bottom 0.24 eV above r²SCAN's, whose gap is 4.32 eV with the supercell's settings. Unless it is said below, a deep level stays put while those edges move, so its depth changes by that edge's shift.", "The formation energies and levels are from single points in our DFT code with r²SCAN, at the same k-point, on the structures that VASP relaxed: the perfect cell's and the defect's at a charge of +1, and also as the trapped electron distorts it. The elements' energies are our DFT code's too, as the chemical potentials are. The structures, the spins, the orbitals that decide which states count and the relaxation that follows a capture are VASP's. So are r²SCAN's own gap and band edges above, and the energy by which the perfect crystal traps a carrier, which therefore compares only roughly with the energies here.", "At the level (+1/0) the electron is localised on a single Zr (one with 5 O neighbours). Its energy is taken from the orbital that it fills, in the distorted cell with that orbital empty, since r²SCAN would spread it out, and moves with the conduction-band bottom from r²SCAN to HSE06. It isn't known whether the defect can turn negative, since no starting structure put a second electron into the first one's distortion.", "At a charge of +1, it has 4 Sr at 2.83 Å, where O had 1 Zr at 2.14 Å and 4 Sr at 2.57 Å (of which 1 Zr is now 3.49 Å away), and lies 1.1 Å off the site. At a charge of 0 the defect has the localised electron. 72% of its orbital is on one Zr. The Zr's 5 bonds to O, of 1.97 to 2.10 Å, lengthen by between 0.02 and 0.16 Å.", "These energies put the crystal 19 meV per atom above its competing phases of other formulas, which is within the functional's error, so it is taken as level with them, which narrows the chemical potentials' range or fixes them.", "At a charge of 0 the defect can capture a hole from the valence-band top, which frees 4.81 eV. The atoms then move, by 2.2 amu^½ Å in mass-weighted distance, and give 1.19 eV to phonons, so the emission peaks at 3.62 eV. Of that relaxation, 0.41 eV is the correction for the cell's size, mostly for the ions' polarisation beyond it. The motion and its forces are only those within the cell. By the forces that set off that motion, the phonons' mean energy is 57 meV, and so the Huang–Rhys factor is 21. That makes the band 0.62 eV wide at half its height in the cold, and 0.69 eV at 300 K. The two states' parabolas cross 2.7 eV up, which is the classical barrier to capture without light. Any error in HSE06's gap passes into these energies. Stiff modes rule the phonons' mean energy, so the Huang–Rhys factor is a lower bound. The hole is taken from its band's edge, though by this method it first traps itself in this crystal, by 0.62 eV, which would lower the zero-phonon line by as much. In our tests in GaN, this method's emission peaks were 0.15 to 0.9 eV too low.", "At a charge of −1 the extra electrons spread widely from each of the search's usual starting structures that settled in PBEsol, whose conduction band lies too low. So four distorted starting structures were relaxed again at a k-point where that band lies 0.43 eV higher. None gave a settled structure with those electrons localised in the gap. A DX centre isn't ruled out.", "Cl₂ and O₂ are taken as no richer than at 1000 K and 1 bar, and all else is at 0 K. With the Fermi level less than 3.31 eV above the valence-band top its energy is below zero, so it would form until it had pushed the Fermi level back. The supercell's shape and volume were held, and the strain around this Cl reaches its images, so the formation energies may be too high or too low.", "Only the nearest neighbours are listed, so longer bonds may be left out. HSE06 often makes so wide a gap too narrow, by a few tenths of an eV or, in the widest, by over 2 eV, so levels may lie further from one edge or both than is given, and one just inside the true gap may be missed. The edges' error also passes into the formation energies of charged states, and of those with a shallow or localised carrier."]}, "run_times": {"this_property": ["Our DFT code, r²SCAN single point, 4 runs: from 7 s (15 atoms, 4×4×4 k-mesh) to 47 s (60 atoms, 1 k-point, charged cell) on 4 vCPUs (Intel Xeon), summing to 1.8 min.", "Our DFT code, HSE06 single point with band energies (15 atoms, 3×3×3 k-mesh, bands at 1 k-point): 19 s on 16 vCPUs (AMD EPYC).", "Our DFT code, r²SCAN single point with band energies, 2 runs (15 atoms, 4×4×4 k-mesh): 6 s (bands at 4 k-points) and 21 s (bands at 14 k-points) on 4 vCPUs (Intel Xeon).", "Our DFT code, r²SCAN DFPT Γ-point phonons, permittivity and Born charges with their ground state (15 atoms, 4×4×4 k-mesh, further k-points of its own for the field's response): 73 s on 4 vCPUs (AMD EPYC 9R45).", "pydefect, finite-size charge corrections, 14 runs: 2 to 4 s each on 4 vCPUs, summing to 33 s.", "Its runs, timed or not, include those on the perfect crystal, and any on an element, but not those behind its hull of competing phases."]}}